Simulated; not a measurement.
{"formula": "Ag2SnTe2", "space_group": "Pm", "property": "electric field gradients and quadrupole couplings", "method": {"name": "r²SCAN+rVV10", "program": "dft", "known_error": "In our tests on 74 crystals, 83 quadrupole couplings of various elements lay typically 10% from the measured ones, and within 25% four times in five, though small ones can be far off."}, "notes": ["The gradients are for atoms at rest. Vzz is the tensor's principal value of largest size. A site's number counts its element's sites in the structure's order.", "Spin–orbit coupling is left out, which can move the gradients at and beside Sn and Te. In our tests it moved some heavy elements' by next to nothing, and Bi's in Bi₂Se₃ by over half.", "The remaining notes are on the crystal's structure and ground state.", "The ground state's two gaps alone don't show whether spin–orbit coupling has inverted the bands.", "r²SCAN+rVV10 puts Cu's and Ag's filled d levels too high, so such a compound's gap is typically 0.6 to 1.1 eV too narrow, and can close.", "With spin–orbit coupling a gap in r²SCAN+rVV10 is usually too narrow, unless the bands are inverted, so it needn't be nearer the real one than the gap without."], "caution": "Some of these results are doubtful; see the notes after them.", "structure": {"cell": {"a": 4.322, "b": 4.471, "c": 7.484, "beta": 106.1}, "sites": [["Ag", "1a", 0, 0, 0], ["Ag", "1b", 0.4829, 0.5, 0.9657], ["Sn", "1a", 0.7437, 0, 0.4204], ["Te", "1a", 0.3459, 0, 0.7318], ["Te", "1b", 0.081, 0.5, 0.2558]], "relaxed_in": "r²SCAN+rVV10", "starting_structure": "a calculated one from the Alexandria database"}, "values": {"sites": {"Ag1": {"Vzz_1e21_V_per_m2": 3.26, "asymmetry": 0.59, "Vzz_axis": "towards a neighbouring Te"}, "Ag2": {"Vzz_1e21_V_per_m2": 6.15, "asymmetry": 0.07, "Vzz_axis": "at 78° to its shortest bond (to Te)"}, "Sn": {"Vzz_1e21_V_per_m2": -7.33, "asymmetry": 0.25}, "Te1": {"Vzz_1e21_V_per_m2": -21.6, "asymmetry": 0.84}, "Te2": {"Vzz_1e21_V_per_m2": -8.36, "asymmetry": 0.39}}}, "ground_state": {"method": "r²SCAN+rVV10", "program": "dft", "energy_above_hull_meV_per_atom": 91, "magnetic_order": "none"}, "notes_on_the_results": {"notes": ["By Löwdin's projections, Ag1's d orbitals hold 9.89 electrons, and dxy + dx²−y² − (dxz + dyz)/2 − dz² is −0.01, with z along the axis of Vzz; Ag2's d orbitals hold 9.90 electrons, and dxy + dx²−y² − (dxz + dyz)/2 − dz² is −0.01, with z along the axis of Vzz. These counts move charge from anions to cations, so they compare only between sites with like neighbours, and to about 0.03 electron. A positive imbalance makes Vzz more positive, but uneven p orbitals, which aren't counted, often outweigh it.", "Where the asymmetry is near 1, Vzz's sign and axis say little."]}, "run_times": {"this_property": ["r²SCAN+rVV10 single point with electric field gradients (5 atoms, 270 k-points): 22 s on 4 vCPUs (AMD EPYC).", "r²SCAN+rVV10 single point (5 atoms, 270 k-points): 29 s on 4 vCPUs (AMD EPYC).", "Together these used 3.4 vCPU-minutes."]}}